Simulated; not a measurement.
{"fragment": "CCCHCHCHCHCHO", "formula": "C7H5O", "face": "Cu(111)", "about": "Part of a network of reactions for the thermal atomic layer deposition of Cu on itself. The slab was cut from the crystal at rev-vdW-DF2's lattice (a = 3.608 Å), and is 6.2 Å thick, with its lowest 50% of atoms held. In rev-vdW-DF2's tests of this slab with Cl, CO and an adatom, a finer k-mesh than the energies' moved an energy of adsorption by up to 0.02 eV (1.4%), a wider cell (where the site was the same) by 0.03 eV (2.2%), and more held layers by 0.04 eV (3.0%), where the percentages are of those energies' mean size.", "method": "Plane-wave PAW DFT. rev-vdW-DF2 made the structures and vibrations, from starts that learned potentials proposed, and r²SCAN+rVV10, optB88-vdW and RPBE are single points on those structures. optB88-vdW is close kin to rev-vdW-DF2, so their agreement shows little, and RPBE has no dispersion, so it binds large fragments too weakly. A star marks what is adsorbed. Each fragment is alone in its cell on a clean face, where a film that grows is crowded and rough. Energies are electronic, with no zero-point energy unless they say so. The slab is Cu64, with its lowest 32 atoms held, in a cell of 0.90 nm² by 22.5 Å, with a dipole correction. Its k-mesh is 2×2 shifted for structures and 4×4 shifted for energies, which are extrapolated from a Gaussian smearing of 0.2 eV. Each energy had a search for lower electronic states. rev-vdW-DF2's also tested for a magnet, and the other methods have spin only where it found one. Free molecules and solids were relaxed in rev-vdW-DF2 too, in cells and meshes of their own, and each method has one cutoff for them and the slab. Atoms count as bonded within 1.22 times the sum of their covalent radii plus 0.1 Å, and hollows of different stacking aren't told apart. Wavenumbers are with the slab held still, so by the reduced mass the stretch of a bond to one of its atoms is too low, by up to about half where that atom is much the lighter.", "search": "The learned potential PET-MAD relaxed 112 starts, which were made by docking it at random sites. It then tried 96 changes to the lowest. Another learned potential relaxed 144 more starts. DFT relaxed 5 of the proposed structures.", "known_errors": ["Against 9 binding energies of H, O and small molecules on Ru, Rh and Ir, derived from measurements, the mean absolute error was 0.33 eV (29% of the mean size) in rev-vdW-DF2, 0.49 (43%) in r²SCAN+rVV10, 0.33 (29%) in optB88-vdW and 0.29 (25%) in RPBE. In rev-vdW-DF2, all of them were too strong. RPBE's error is mostly that of NH₃ and two alkanes, which it binds too weakly or not at all. In rev-vdW-DF2, 7 differences between them of over 0.2 eV (0.61 on average) were 25% off, and 100% had the right sign. So rev-vdW-DF2 missed our pass mark (0.2 eV and 25%, with differences under 50% off and 85% right in sign). Trends between faces are barely tested. No measured case had a halogen, a precursor or a large ligand, or was on Mo or a compound.", "A random 75 early fragments were searched again, about three times as hard and from another seed. In rev-vdW-DF2 that found a state over 0.1 eV lower (3% of a mean formation energy) in 6 of them, by at most 0.8 eV. The larger ones among them had had about 50 to 65 starts on PET-MAD, where later ones have 112."], "first_starts_that_became_something_else_on_PET-MAD": {"cyclo[C(C)CH(O)CHCHCHCH]*": 1, "cyclo[CCCH(O)CHCHCHCH]*": 1, "cyclo[CH(CC)CH(O)CHCHCH]*": 1, "cyclo[CCCH(CHO)CHCHCH]*": 1, "others": 1}, "formation_energy_eV": {"reaction": "7 CH4(g) + H2O(g) → CCCHCHCHCHCHO* + 12.5 H2(g)", "rev-vdW-DF2": 9.92, "r²SCAN+rVV10": 10.38, "optB88-vdW": 9.82, "RPBE": 12.69, "range": "2.87 eV, 27% of their mean size (0.56 eV without RPBE)", "signs": "agree"}, "in_rev-vdW-DF2": {"bonded": "C to 3 Cu; C to 2 Cu; C to 1 Cu (×4); O to 2 Cu", "bonds_to_the_slab_Å": {"C1–Cu(s)": [1.92, 2.1, 2.11], "C2–Cu(s)": [2.24, 2.36], "C3–Cu(s)": [2.27], "C7–Cu(s)": [2.19], "C9–Cu(s)": [2.31], "C11–Cu(s)": [2.26], "O13–Cu(s)": [2.15, 2.17]}, "own_bonds_Å": {"C1–C2": 1.28, "C2–C3": 1.41, "C3–C5": 1.43, "C5–C7": 1.41, "C7–C9": 1.45, "C9–C11": 1.41, "C11–O13": 1.32}, "bader_charge_e": -1.25, "bader_charges_e": {"C1": -0.31, "C2": -0.42, "C3": -0.04, "C5": -0.04, "C7": -0.11, "C9": -0.1, "C11": 0.6, "O13": -1.11}, "work_function_eV": {"clean": 5.02, "with_it": 4.4}, "d_band_centre_of_the_bonded_atoms_when_clean_eV": -2.44, "largest_move_of_a_slab_atom_Å": 0.14, "wavenumbers_cm-1": "73 106 140 160 200 207 229 249 254 289 315 388 421 444 508 667 688 748 771 798 847 889 912 979 1067 1129 1207 1231 1305 1350 1400 1419 1456 1793 2951 3031 3042 3054 3082", "poses_and_their_eV_above_it_on_the_structures_mesh": [["C to 3 Cu; C to 2 Cu; C to 1 Cu (×4); O to 2 Cu", 0.0], ["C to 3 Cu; C to 2 Cu; C to 1 Cu (×3); O to 2 Cu", 0.04], ["C to 3 Cu; C to 1 Cu (×5); O to 1 Cu", 0.07], ["C to 3 Cu; C to 2 Cu; C to 1 Cu (×3); O to 1 Cu", 0.1], ["C to 3 Cu; C to 1 Cu (×3); O to 2 Cu", 0.1]], "structure_Å": "C1 0.00 0.00 1.40; C2 -0.97 0.74 1.79; C3 -2.05 1.51 2.27; H4 -2.88 0.97 2.74; C5 -2.05 2.93 2.38; H6 -3.01 3.36 2.68; C7 -0.99 3.84 2.21; H8 -1.24 4.89 2.39; C9 0.42 3.52 2.22; H10 0.74 2.54 2.57; C11 1.41 4.51 2.13; H12 2.42 4.27 2.49; O13 1.19 5.76 1.76; Cu(s) -0.01 1.51 -0.08; Cu(s) 1.23 -0.74 0.13; Cu(s) -1.39 -0.75 0.02; Cu(s) -2.68 1.52 0.10; Cu(s) -1.39 3.77 0.05; Cu(s) 1.23 3.64 0.05; Cu(s) -0.10 5.99 0.05; Cu(s) 2.46 5.95 0.02"}, "run_times": ["a search for a fragment's poses with the learned potential PET-MAD (77 atoms): 962 s on 16 vCPUs (Intel Xeon).", "relaxations with a learned potential, and not DFT (77 atoms): 15 s on one shared H100.", "rev-vdW-DF2 relaxation of a slab, 6 runs (64 to 77 atoms): 33 to 293 s each on 16 vCPUs (AMD EPYC, Intel Xeon).", "rev-vdW-DF2 single point on a slab, with a search for lower electronic states, 4 runs (64 to 77 atoms): 61 to 407 s each on 16 vCPUs (AMD EPYC, Intel Xeon).", "r²SCAN+rVV10 single point on a slab, with a search for lower electronic states, 2 runs (64 to 77 atoms): 156 to 239 s each on 16 vCPUs (AMD EPYC).", "optB88-vdW single point on a slab, with a search for lower electronic states, 2 runs (64 to 77 atoms): 51 to 69 s each on 16 vCPUs (AMD EPYC).", "RPBE single point on a slab, with a search for lower electronic states, 2 runs (64 to 77 atoms): 42 to 77 s each on 16 vCPUs (AMD EPYC, Intel Xeon).", "rev-vdW-DF2 force constants of an adsorbate by finite differences in the DFT code, 3 runs (77 atoms): 588 to 883 s each on 16 vCPUs (Intel Xeon)."]}